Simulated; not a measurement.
{"formula": "Li3Y2TiS6", "space_group": "C2/m", "property": "refractive index and optical absorption", "method": {"name": "r²SCAN by independent particles, moved to HSE06's gap, without excitons, local fields, phonons or spin–orbit coupling", "program": "dft", "known_error": "We have no test on magnets, and in our tests on 54 other crystals with direct gaps over 1.2 eV, it missed the refractive index measured below the gap by 3% on average."}, "notes": ["HSE06 can hold up moments and open a false gap in a compound that is really a metal, as many with one d electron or a mixed valence are.", "The onsets share the error of HSE06's gap. In our tests on 44 magnetic insulators of 3d metals, HSE06 missed the measured gap, mostly an edge of absorption, by 0.7 eV on average, and was usually too wide.", "The remaining notes are on the crystal's structure and ground state.", "r²SCAN can choose the wrong magnetic order, or give one to a crystal that really has none."], "caution": "Some of these results are doubtful; see the notes after them.", "values": {"refractive_index_at_long_wavelengths": 2.32, "electronic_permittivity": 5.4, "refractive_index_at_589_nm": 2.46, "refractive_index_at_589_nm_by_polarisation": {"nearly perpendicular to the ab plane": 2.34, "along b": 2.49, "at 9° from a": 2.56}, "birefringence_at_long_wavelengths": 0.145, "birefringence_at_589_nm": 0.225, "abbe_number": null, "onset_of_direct_absorption_at_1_per_μm_eV": 2.21, "onset_above_band_gap_eV": 0.27, "onset_of_direct_absorption_at_10_per_μm_eV": 4.03, "direct_absorption_at_589_nm_per_μm": 0.22, "efficiency_of_an_ideal_solar_cell_0.5_μm_thick_by_direct_absorption_percent": 9.5}, "structure": {"cell": {"a": 6.599, "b": 11.376, "c": 6.495, "beta": 109.22}, "sites": [["Li", "2a", 0, 0, 0], ["Li", "4g", 0, 0.3399, 0], ["Y", "4h", 0, 0.17, 0.5], ["Ti", "2d", 0, 0.5, 0.5], ["S", "4i", 0.2687, 0, 0.7372], ["S", "8j", 0.2417, 0.3429, 0.7483]], "relaxed_in": "r²SCAN", "starting_structure": "a calculated one from the Alexandria database"}, "ground_state": {"method": "r²SCAN", "program": "dft", "energy_above_hull_meV_per_atom": 34, "magnetic_order": "antiferromagnetic"}, "notes_on_the_results": {"notes": ["Every transition is moved up by 1.47 eV, which makes the least direct gap 1.98 eV, as in HSE06. The band gap in HSE06 is 1.94 eV, and without phonons nothing is absorbed between the two.", "The transition across r²SCAN's least direct gap is forbidden or nearly so: its Kane energy 2|p|²/m is under 0.01 eV. The first transition at that point whose mean Kane energy is 1 eV or more lies 2.53 eV higher.", "Some polarisation reaches 1 per μm at 2.18 eV, but from 2.42 to 2.74 eV none does, and only at 3.11 eV do they all. The first polarisation lies at 13° from a and the last at 20° from c, 38° apart. In between, the strongest absorption falls back to 0.06 per μm, at 2.54 eV.", "Up to 9 eV, the mean ε₂, smoothed by 0.1 eV, has 5 peaks, of which the lowest in energy and the most prominent are 0.22 at 2.3 eV, 4.8 at 4.5 eV, 6.8 at 5.8 eV and 7.5 at 7.7 eV.", "Light of 589 nm lies above the direct gap, so the index there is the real part of a complex one, which we haven't tested and which can change fast with the wavelength. The mean index rises by 0.0762 from 656 to 486 nm, for an Abbe number of 19.2, which doesn't count, since the crystal absorbs at or near those wavelengths.", "Sunlight (AM1.5G) offers 16.1 mA/cm² above the band gap of 1.94 eV, of which a film 500 nm thick on a mirror, with no reflection at its front, absorbs 6.4. With only the radiative loss of a perfect absorber with that gap, a film's efficiency would be 9.5%. That is as uncertain as the absorption near the edge.", "The shift exceeds the gap that it corrects, so the strength of the absorption near the edge is uncertain. Where that absorption is strong, the index is uncertain too, even at long wavelengths. In a magnet one shift for all transitions is crude, and those within an ion's own shell, which colour many such crystals, are missing.", "A weaker band lies below the main absorption, and the onset at 1 per μm may be either's.", "The remaining notes are on the crystal's structure and ground state.", "Without a U, the gap in r²SCAN of a compound with moments on an open d shell can be several times too narrow."]}, "run_times": {"this_property": ["HSE06 single point with band energies (24 atoms, 24 k-points, bands at 3 k-points, spin-polarised): 79 s on 16 vCPUs (Intel Xeon).", "r²SCAN single point with independent-particle optics (24 atoms, 96 k-points, 48-point k-mesh for the optics, 199 bands, k·p interpolation between the k-points, spin-polarised): 2.2 min on 16 vCPUs (Intel Xeon).", "r²SCAN single point with independent-particle optics (24 atoms, 96 k-points, 1 k-point for the optics, 64 empty bands, spin-polarised): 52 s on 16 vCPUs (Intel Xeon).", "Together these used 70 vCPU-minutes."]}}